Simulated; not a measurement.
{"formula": "Pd4In", "space_group": "C2/m", "property": "Bader charges", "method": {"name": "r²SCAN, with Bader's analysis of the density", "program": "our DFT code", "known_error": "In our tests on over 100 crystals, our DFT code's and VASP's mean charges of an element differed by 0.01 e in the median, and by about 0.3 e at most, in perchlorates, where our DFT code's match a calculation with all the electrons."}, "notes": ["Sites are numbered by element in the order of the structure's list, and are given only where an element's atoms differ by 0.05 e or more.", "A Bader charge is not an oxidation state: in a salt it's usually smaller, and in an alloy it also counts how the atoms share the space.", "Our own script averages the atoms' charges, and gives any maximum of the density on a bond between two like atoms of a non-metal or metalloid to those atoms.", "Electrons between the atoms, as in an electride, count as an atom's unless the density has a maximum there."], "values": {"mean_charges_e": {"Pd": -0.21, "In": 0.83}, "charges_of_unlike_sites_e": {"Pd1": -0.17, "Pd2": -0.24}, "mean_basin_volumes_Å3": {"Pd": 16.2, "In": 14.6}}, "structure": {"cell": {"a": 7.468, "b": 4.681, "c": 4.926, "beta": 112.63}, "sites": [["Pd", "4i", 0.1989, 0, 0.5923], ["Pd", "4i", 0.3996, 0, 0.1998], ["In", "2a", 0, 0, 0]], "relaxed_in": "r²SCAN", "starting_structure": "a calculated one from the Alexandria database"}, "ground_state": {"method": "r²SCAN", "program": "our DFT code", "energy_above_hull_meV_per_atom": 48, "magnetic_order": "none"}, "notes_on_the_results": {"notes": ["The remaining notes are on the crystal's structure and ground state.", "The crystal lies 48 meV per atom above another structure of this formula, one from our own calculations in space group I4/m."]}, "run_times": {"this_property": ["Our DFT code, r²SCAN single point with Bader charges (5 atoms, 1,089 k-points): 31 s on 4 vCPUs (AMD EPYC)."]}}